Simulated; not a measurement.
{"formula": "Cs4AuI2Br", "space_group": "P2/m", "property": "effective masses", "method": {"name": "r²SCAN+rVV10 without spin–orbit coupling or phonons, as the bare bands' conductivity masses, averaged over each edge's carriers at 300 K", "program": "The DFT code and BoltzTraP2 26.3.1", "known_error": "We have no test on bands as narrow as its holes', whose masses depend strongly on the functional, and whose real carriers often hop as small polarons, while in our tests the electrons' masses of 12 semiconductors were 8% off HSE06's."}, "notes": ["A carrier's mass is the harmonic mean over directions.", "The distance to the next band is the least at one k-point, among the states within 0.1 eV of the edge.", "Spin–orbit coupling on its heavy atoms can change the masses markedly.", "Coordinates of k are in the reciprocal axes of the conventional cell.", "The remaining notes are on the crystal's structure and ground state.", "In our tests on compounds of Rh, Ir, Pd, Pt or Au with oxygen or a halogen, the gap in r²SCAN+rVV10 was typically 30 to 50% narrower than HSE06's, which may itself be too wide."], "values": {"electron_mass_mₑ": 0.81, "electron_masses_by_direction_mₑ": {"at 3° from [101]": 0.56, "along b": 0.58, "at 3° from [10−1]": 5.2}, "electron_density_of_states_mass_mₑ": 1.7, "effective_density_of_conduction_states_at_300_K_per_cm3": 5.4e+19, "conduction_bottom_at": "zone-boundary point k = (0.5, 0, 0)", "distance_to_the_next_conduction_band_eV": 0.3, "hole_mass_mₑ": 4.0, "hole_masses_by_direction_mₑ": {"along b": 3.0, "at 4° from [10−1]": 3.6, "at 4° from [101]": 6.9}, "hole_density_of_states_mass_mₑ": 4.3, "effective_density_of_valence_states_at_300_K_per_cm3": 2.2e+20, "valence_top_at": "zone-boundary point k = (0.5, 0.5, 0)", "distance_to_the_next_valence_band_eV": 0.46}, "structure": {"cell": {"a": 9.104, "b": 5.25, "c": 9.084, "beta": 109.45}, "sites": [["Cs", "2m", 0.2557, 0, 0.7687], ["Cs", "2n", 0.2436, 0.5, 0.2314], ["Au", "1a", 0, 0, 0], ["I", "1f", 0, 0.5, 0.5], ["I", "1g", 0.5, 0, 0.5], ["Br", "1e", 0.5, 0.5, 0]], "relaxed_in": "r²SCAN+rVV10", "starting_structure": "a calculated one from the Alexandria database"}, "ground_state": {"method": "r²SCAN+rVV10", "program": "dft", "energy_above_hull_meV_per_atom": 63, "magnetic_order": "none"}, "run_times": {"this_property": ["r²SCAN+rVV10 single point with band energies, 6 runs (8 atoms, 32 k-points): from 8 s (bands at 40 k-points) to 25 s (bands at 320 k-points) on 16 vCPUs, summing to 94 s.", "BoltzTraP2, band interpolation and Boltzmann transport (8 atoms, 3 bands, 799 irreducible k-points): 17 s on 4 vCPUs (AMD EPYC).", "Together these used 26 vCPU-minutes."]}}